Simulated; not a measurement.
{"formula": "Cr2FeIr9", "space_group": "P4/mmm", "property": "magnetocrystalline anisotropy and orbital moments", "method": {"name": "r²SCAN with spin–orbit coupling, in the projected form, by second variation, summed by tetrahedra", "program": "dft", "known_error": "On 20 ferromagnetic metals in our tests, given their measured structures and orders, it had the measured easy direction for 16 and the anisotropy constant within a factor of two for 10, but another order can reverse its sign. r²SCAN has no unique form for spins that can tilt. On 60 random magnets with small cells, in the DFT code but with smearing, older PAW data and coarser k-meshes, the spin–orbit part in its multicollinear form, which we trust less, differed from the projected form's by a median of 21%, and had the other sign for 6. In the projected form, second variation came within 10% of self-consistent runs for 56 of the 58 of those that had both."}, "notes": ["The anisotropy field is 2K/M, the magnetic hardness is √(K/μ₀M²), and the bound on the energy product is for a coercivity as large as that field.", "With so heavy an element, second variation can be a third off a self-consistent result.", "The anisotropy is for 0 K, and includes the dipolar energy. We haven't tested the orbital moments against measurements.", "An element's sites are numbered as they come in the structure.", "The remaining notes are on the crystal's structure and ground state.", "r²SCAN puts the magnetic metals Cr, Fe and Co too low in energy beside many of their compounds, so one that has been made can seem unstable, most of all where that element is among its competing phases.", "r²SCAN can give a metal moments that are too large, or that the real one lacks, and can choose the wrong order."], "caution": "The crystal's structure or ground state is in some doubt; see the notes after the results.", "values": {"anisotropy_constant_MJ_per_m3": 3.51, "anisotropy_energy_meV_per_magnetic_atom": 1.2, "easy_axis": "c", "direction_is_clear_of_the_k_point_error": true, "anisotropy_field_T": 22, "magnetic_hardness_parameter": 5.15, "bound_on_the_energy_product_kJ_per_m3": 33, "spin_magnetisation_T": 0.41, "orbital_moments_μB": {"spins along c": {"Cr": 0.082, "Fe": 0.093, "Ir1": -0.06, "Ir2": 0.075, "Ir3": 0.093, "Ir4": 0.052}, "spins along a": {"Cr": 0.071, "Fe": 0.089, "Ir1": -0.049, "Ir2": 0.08, "Ir3": 0.076, "Ir4": 0.061}}}, "structure": {"cell": {"a": 3.805, "c": 11.411}, "sites": [["Cr", "2g", 0, 0, 0.3311], ["Fe", "1a", 0, 0, 0], ["Ir", "1c", 0.5, 0.5, 0], ["Ir", "2e", 0, 0.5, 0.5], ["Ir", "2h", 0.5, 0.5, 0.3344], ["Ir", "4i", 0, 0.5, 0.1682]], "relaxed_in": "r²SCAN", "starting_structure": "a calculated one from the Alexandria database"}, "ground_state": {"method": "r²SCAN", "program": "dft", "energy_above_hull_meV_per_atom": 18, "magnetic_order": "ferromagnetic", "kind_of_order_is_decided_in_this_method": false}, "notes_on_the_results": {"notes": ["Spin–orbit coupling is added to the collinear state by second variation. In r²SCAN the spin moments within atomic spheres are Cr 2.14, Fe 3.25, Ir1 0.05, Ir2 −0.29, Ir3 −0.28, Ir4 −0.12 μB. The magnetic atoms are taken to be those of Cr and Fe.", "The easy axis is c. Spins at right angles to it, along a, cost 1.21 meV per magnetic atom more, so K = 3.51 MJ/m³, to within about 0.20 from the k-points and how they are summed.", "In meV per magnetic atom, the energy along a less that along c is made of +1.14 from spin–orbit coupling in second variation with smearing, +0.07 from removing the smearing and +0.00 from the dipolar fields between the atoms (without a sample's shape). Half the change in each element's spin–orbit energy is Cr −0.09, Fe +0.03, Ir +1.08. That splits what two elements cause together equally between them, and would add up to the first part if second order were exact.", "Orbital moments are means over a site's atoms, projected on orthogonalised (Löwdin) atomic orbitals, in second variation, and positive where parallel to the atom's spin.", "The dipolar part is summed over the spin density of the run without spin–orbit coupling. It leaves out each atom's field on itself, taking an atom to be all the points that lie nearest to it.", "In its projected form, r²SCAN sees the spin density only along the direction that is being tested, so a tilt of the spins away from that direction has no exchange field.", "The finest k-mesh has 7,776 points. The directions' energies are summed on it by tetrahedra, which have no smearing but converge more slowly with the k-mesh. The density, the spin and orbital moments and the elements' shares have a Gaussian smearing of 0.1 eV. The PAW data and the cutoff, of 627 eV, are the defaults of the DFT code.", "The remaining notes are on the crystal's structure and ground state.", "The magnetic order is undecided, since the lowest states are too close to rank with confidence."]}, "run_times": {"this_property": ["r²SCAN single point (12 atoms, 288 k-points, spin-polarised): 44 s on 4 vCPUs (Intel Xeon).", "NumPy and SciPy, dipolar sum over the spin density: 10 s on 4 vCPUs (Intel Xeon).", "r²SCAN single point with force-theorem magnetic anisotropy, continued from the converged state, 2 runs (12 atoms, 288 k-points, spin-polarised): 5.0 min (2,304-point k-mesh for the non-self-consistent bands) and 10 min (7,776-point k-mesh for the non-self-consistent bands) on 4 vCPUs (Intel Xeon).", "Together these used 64 vCPU-minutes."]}}